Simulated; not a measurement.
{"formula": "Sb2TeSe2", "space_group": "R-3m", "property": "Raman spectrum", "method": {"name": "harmonic modes at Γ, from force constants by displacements in r²SCAN+rVV10, and Born charges and Raman tensors by perturbation theory in r²SCAN, with Placzek's formula for a powder's areas at 532 nm and 300 K, off resonance", "program": "The DFT code, with our own scripts for the modes, their symmetries and their areas", "known_error": "In our tests on 40 insulators, half of 110 measured Raman lines were met within 1.4%, and nine in ten within 7%."}, "notes": ["Strongest means of largest area. Widths aren't calculated, and a narrow line may stand taller.", "Only a few kinds of bond are examined in naming a mode's motion, so it may also stretch others.", "Wavevectors q are in the reciprocal axes of the conventional cell.", "The values leave out spin–orbit coupling.", "The remaining notes are on the crystal's structure and ground state.", "Without spin–orbit coupling, a narrow gap in r²SCAN+rVV10 of a compound of Sb, Te, Hg or Tl can be too wide as well as too narrow.", "With spin–orbit coupling a gap in r²SCAN+rVV10 is usually too narrow, so it needn't be nearer the real one than the gap without."], "caution": "Some of these results are doubtful; see the notes after them.", "values": {"lines_allowed_by_symmetry": 4, "strongest_line_cm-1": null, "strongest_line_percent_of_area": null, "strongest_line_efficiency_1e-9_per_cm_per_sr": null, "total_efficiency_1e-9_per_cm_per_sr": null, "lines": [{"frequency_cm-1": 54, "symmetry": "Eg", "area_percent_of_strongest": null, "kinetic_energy_and_motion": "Sb 76%, Se 24%"}, {"frequency_cm-1": 84, "symmetry": "A1g", "area_percent_of_strongest": null, "kinetic_energy_and_motion": "Sb 50%, Se 50%"}, {"frequency_cm-1": 131, "symmetry": "Eg", "area_percent_of_strongest": null, "kinetic_energy_and_motion": "Se 76%, Sb 24%; stretches Sb–Se"}, {"frequency_cm-1": 195, "symmetry": "A1g", "area_percent_of_strongest": null, "kinetic_energy_and_motion": "Se 50%, Sb 50%; stretches Sb–Se"}], "optical_modes_by_where_symmetry_allows_them": {"Raman": "2A1g + 2Eg", "infrared": "2A2u + 2Eu"}, "mean_electronic_permittivity": 27.07}, "structure": {"cell": {"a": 4.117, "c": 29.584}, "sites": [["Sb", "6c", 0, 0, 0.403], ["Te", "3a", 0, 0, 0], ["Se", "6c", 0, 0, 0.2131]], "relaxed_in": "r²SCAN+rVV10", "starting_structure": "a calculated one from the Materials Project"}, "ground_state": {"method": "r²SCAN+rVV10", "program": "dft", "energy_above_hull_meV_per_atom": 47, "magnetic_order": "none"}, "notes_on_the_results": {"notes": ["In r²SCAN+rVV10 the least direct gap is only 0.58 eV, under our limit of 0.7 eV, below which a response of third order depends strongly on the gap, and may not be converged. So the lines' areas are unsettled, and nothing that rests on them counts as a value.", "By the unsettled areas, the line of largest area, at 131 cm⁻¹ and of symmetry Eg, has an efficiency of 649095 × 10⁻⁹ per cm and steradian, and 55% of the area of all the lines. Together, they have 1186165 × 10⁻⁹ per cm and steradian.", "With a least direct gap of only 0.58 eV in r²SCAN+rVV10, the Raman strengths are rough, and in our test a gap of 1.2 eV gave ZnO the wrong strongest line. They grow fast as a gap narrows, so any error in the gap shows in them, and a laser of 2.33 eV that is near the real gap, or above it, gives other strengths, by resonance.", "Its harmonic spectrum, by frozen waves, has a mode of 14i cm⁻¹ at q = (0, 1/2, 1), so the crystal may distort at 0 K, and all of this is for the undistorted structure.", "The remaining notes are on the crystal's structure and ground state.", "Another structure of this formula, one from the Materials Project in space group R3m, lies 38 meV per atom below the crystal."]}, "run_times": {"this_property": ["r²SCAN+rVV10 finite-difference Γ-point phonons with their ground state (5 atoms, 338 k-points): 4 s on one H100 GPU.", "r²SCAN+rVV10 finite-difference Γ-point phonons with their ground state (5 atoms, 1,058 k-points): 57 s on 16 vCPUs (Intel Xeon 6975P-C).", "r²SCAN DFPT permittivity and Born charges with their ground state (5 atoms, 338 k-points, 3,136-point k-mesh for the density and further k-points of its own for the field's response): 43 s on 16 vCPUs (AMD EPYC).", "r²SCAN DFPT Raman tensors and χ⁽²⁾ with their ground state (5 atoms, 6×6×6 k-mesh, 20×20×20 k-mesh for the density and further k-points of its own for the field's response): 10 min on 16 vCPUs (AMD EPYC).", "Together these used 3.2 vCPU-hours and 4 s of an H100."]}}